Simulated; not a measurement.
{"formula": "Ba4Ge3S9Cl2", "space_group": "P6_3", "property": "relaxed structure and ground state", "method": {"name": "r²SCAN", "program": "ABINIT 10.8.3", "in_general": "The crystal is relaxed with density functional theory in ABINIT, a plane-wave PAW code, using r²SCAN, a meta-GGA functional, with spin. DFT starts from a learned potential's guess (PET-MAD or PET-OMat) where that lies near the starting structure, and from the starting structure too where the guess goes far. A few collinear magnetic orders are tried wherever a moment survives, and the relaxation keeps the starting symmetry unless such an order lowers it. All this is at 0 K, for perfectly ordered crystals, without zero-point energy, spin–orbit coupling, a Hubbard U or long-range dispersion forces. ABINIT's PAW files are the JTH set, which was made with PBE."}, "structure": {"cell": {"a": 9.925, "c": 12.201}, "sites": [["Ba", "2b", "1/3", "2/3", 0], ["Ba", "6c", 0.0771, 0.3297, 0.6821], ["Ge", "6c", 0.1159, 0.4483, 0.3491], ["S", "6c", 0.0678, 0.7459, 0.9378], ["S", "6c", 0.0851, 0.4241, 0.1724], ["S", "6c", 0.1178, 0.6655, 0.4112], ["Cl", "2a", 0, 0, 0.2144], ["Cl", "2b", "1/3", "2/3", 0.7407]], "relaxed_in": "r²SCAN", "starting_structure": "a measured one from the Crystallography Open Database", "before_relaxation": {"space_group": "P6_3", "cell": {"a": 9.82, "c": 12.054}, "sites": [["Ba", "2b", "1/3", "2/3", 0], ["Ba", "6c", 0.0785, 0.329, 0.6831], ["Ge", "6c", 0.1159, 0.4481, 0.3511], ["S", "6c", 0.0699, 0.7499, 0.9385], ["S", "6c", 0.0866, 0.4256, 0.173], ["S", "6c", 0.1166, 0.6652, 0.4149], ["Cl", "2a", 0, 0, 0.2071], ["Cl", "2b", "1/3", "2/3", 0.7396]]}}, "values": {"volume_Å3_per_atom": 28.91, "density_g_per_cm3": 3.6, "formation_energy_eV_per_atom": -1.595, "band_gap_eV": 3.03, "least_direct_gap_eV": 3.08, "magnetic_order": "none"}, "measured": ["Measured at an unlisted temperature: a = 9.820 Å and c = 12.054 Å (Liu et al., Dalton Transactions, 2017; COD 7041862). The relaxed volume is 3.4% larger. In the measured cell, the relaxed fractional coordinates put every atom within 0.10 Å of its measured place."], "notes_on_the_results": {"notes": ["Relaxed Ba₄Ge₃S₉Cl₂: space group P6_3, 36 atoms in the primitive cell, 28.91 Å³ per atom, 3.60 g/cm³", "Neighbours: Ba1 has 1 Cl at 3.16 Å and 6 S (3 at 3.20 and 3 at 3.22 Å). Ba2 has 2 Cl at 2.99 and 3.11 Å and 7 S at 3.23 to 3.98 Å [1 more S at 4.57 Å]. Ge has 4 S (2 at 2.17 and 2 at 2.28 Å) [GeS₄ tetrahedron, angles 103 to 114°]. S1 has 1 Ge at 2.17 Å and 3 Ba (1 at 3.20, 1 at 3.23 and 1 at 3.60 Å). S2 has 1 Ge at 2.17 Å and 4 Ba at 3.22 to 3.60 Å. S3 has 2 Ge at 2.28 Å (111° apart) and 2 Ba at 3.41 and 3.98 Å. Cl1 has 3 Ba at 2.99 Å. Cl2 has 4 Ba (3 at 3.11 and 1 at 3.16 Å). The shortest Ge–Ge distance is 3.75 Å.", "Formation energy: −1.595 eV per atom, from bcc Ba (space group Im-3m), Ge (space group Fd-3m), orthorhombic S₈ (space group Fddd) and Cl₂ molecules.", "Magnetism: no moments survive from a start with parallel spins.", "Band gap (r²SCAN): 3.03 eV, indirect, from M to Γ. The least direct gap is 3.08 eV, at Γ."]}, "run_times": {"this_calculation": ["The learned potential PET-MAD, first guess at the structure, which DFT may not use (36 atoms): 14 s on 4 vCPUs (AMD EPYC).", "ABINIT, r²SCAN single point, 2 runs (36 atoms): 16 min (3×3×3 k-mesh) and 21 min (2×2×2 k-mesh, spin-polarised, light settings) on 16 vCPUs (AMD EPYC).", "The learned potential PET-OMat, finite-difference Hessian to precondition DFT's relaxation (36 atoms): 12 s on 4 vCPUs (AMD EPYC).", "ABINIT, r²SCAN relaxation (36 atoms, 2×2×2 k-mesh, 3 steps): 37 min on 16 vCPUs (AMD EPYC).", "ABINIT, r²SCAN single point with band energies (36 atoms, 18 k-points, bands at 61 k-points): 48 min on 16 vCPUs (AMD EPYC).", "Together these used 33 vCPU-hours."]}}